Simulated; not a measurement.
{"material": "P6₃/mmc VP(10-10) on P-3m1 ZrTe₂(0001)", "family": "joints between two conductors", "design": {"substrate": "ZrTe2", "film": "VP", "fit": 1}, "method": "One abrupt interface between two stoichiometric slabs in vacuum, at 0 K, with the film strained to the substrate. Indices are on the axes of each space group's standard setting. Each crystal was relaxed beforehand in r²SCAN+rVV10 in VASP. The learned potential PET-MAD ranked its faces and endings, and with D3 chose the arrangement, and but for magnetic metals and some other magnets set the film's thinning and inner displacements and each slab's far face, which DFT holds as they are. r²SCAN+rVV10 in our DFT code (PAW, 480 eV, dipole correction) relaxed up to 6 Å on each side of the interface, and the same atoms of each slab alone, for up to three pairs of endings. The values are those of the pair with the highest work of separation less the cost of its two cuts, which is the potential's less what the bare slabs gain in DFT.", "check_against_measurements": {"summary": "The works were compared with published values for 30 pairs. The 6 pairs of solid elements, whose values rest on estimated surface energies, were 0.27 J/m² off (root mean square), but the 24 of a metal on a carbide, nitride or boride, mostly measured as liquid drops and then raised by 28% (the median by which the solid metals' calculated surface energies exceed their liquids' measured surface tensions), were 1.3 J/m² too high on average, and their differences hardly beat predicting none (1.15 against 1.26 J/m²). The work functions of 41 faces, nearly all of elements, were 0.31 eV off, and 0.11 eV too low on average. Works between other compounds, and the distance, are unchecked. About a fifth of the library was added after this comparison: most of its magnets, ordered alloys and semimetals, every crystal of over 24 atoms, and those with Pr, Nd or a noble gas.", "properties": {"work of separation": {"bar": "missed, with an error in a change of 1.18 J/m², against a bar of 0.45 and 1.44 for predicting no change", "least_change_taken_as_resolved": "1.45 J/m²"}, "contact potential": {"bar": "missed, with an error in a change of 0.41 eV, against a bar of 0.30 and 0.82 for predicting no change", "least_change_taken_as_resolved": "0.45 eV"}}}, "warnings": ["Nothing tests how far the two crystals would react in time, or whether this interface could be grown. Other faces, endings or oxygen contents can give very different values."], "caution": "Some of these results are doubtful; see the notes after them.", "substrate": {"formula": "ZrTe2", "space_group": "P-3m1", "lattice_lengths_A": [3.989, 3.989, 6.779], "face": "(0001)", "cells_in_the_ending": 1, "outer_planes_before_relaxing": "Te, Zr at 1.8 Å", "on_the_relaxed_bare_face": "each element's outermost atom lies at a depth of 0.0 Å for Te and 1.8 Å for Zr", "bare_work_function_eV": 5.01}, "film": {"formula": "VP", "space_group": "P6_3/mmc", "lattice_lengths_A": [3.137, 3.137, 6.195], "face": "(10-10)", "cells_in_the_ending": 1, "outer_planes_before_relaxing": "P, V₂ at 0.9 Å, P at 1.8 Å, P at 2.7 Å", "on_the_relaxed_bare_face": "each element's outermost atom lies at a depth of 0.0 Å for P and 1.1 Å for V", "note": "The lattice lengths are the unstrained crystal's, and the bare levels the strained film's.", "bare_work_function_eV": 4.89}, "fit": "8 cells of VP(10-10) on 11 of ZrTe₂(0001), with [1-213] along [1-100], in 151.5 Å² and 226 atoms; the film is strained by +0.9% and −3.4% in the plane and +0.9% along its normal", "values": {"work_of_separation_J_per_m2": 0.34, "shortest_distance_across_A": 2.87, "contact_potential_eV": -0.12}, "standard_errors": {}, "definitions": {"work_of_separation_J_per_m2": "The energy to part the interface into two relaxed slabs, with the film still strained.", "shortest_distance_across_A": "The shortest distance between an atom of the substrate and one of the film.", "contact_potential_eV": "The film's work function less the substrate's, on the bare faces that join."}, "search": ["the learned potential PET-MAD, with D3's dispersion, relaxed 32 placings, and has a work of separation of 0.53 J/m² for this one", "ZrTe₂ ends, before relaxing and in one cell of its face, in Te, Zr at 1.8 Å", "VP ends, before relaxing and in one cell of its face, in P, V₂ at 0.9 Å, P at 1.8 Å, P at 2.7 Å"], "other_endings": [], "bonding": "shortest distance across 2.87 Å (P–Te, the film's atom first); contacts within 1.17 times their covalent radii and 0.7 Å of both atoms' shortest: P–Te 0.7 per nm² at 2.87 Å", "structure": {"cell_A": [[0.0, 6.908, 0.0], [-21.937, -3.454, 0.0], [0.0, 0.0, 40.32]], "symbols": "Te Zr Te Te Zr Te Te Zr Te Te Zr Te Te Zr Te Te Zr Te Te Zr Te Te Zr Te Te Zr Te Te Zr Te Te Zr Te Te Zr Te Te Zr Te Te Zr Te Te Zr Te Te Zr Te Te Zr Te Te Zr Te Te Zr Te Te Zr Te Te Zr Te Te Zr Te P V V P P V V P P V V P P V V P P V V P P V V P P V V P P V V P P V V P P V V P P V V P P V V P P V V P P V V P P V V P P V V P P V V P P V V P P V V P P V V P P V V P P V V P P V V P P V V P P V V P P V V P P V V P P V V P P V V P P V V P P V V P P V V P P V V P P V V P P V V P P V V P P V V P P V V P P V V P P V V P", "substrate_atoms": 66, "positions_from_the_learned_potential_A": [[-17.95, 1.15, 7.32], [-19.96, -0.02, 9.09], [-19.95, 2.3, 10.85], [-17.96, 1.15, 14.15], [-19.92, -0.06, 15.9], [-19.96, 2.28, 17.59], [-13.97, 1.15, 7.32], [-15.97, -0.02, 9.09], [-15.97, 2.3, 10.85], [-14.03, 1.1, 14.06], [-16.01, -0.03, 15.89], [-15.95, 2.26, 17.7], [-15.96, -2.31, 7.32], [-17.96, 3.44, 9.09], [-17.96, -1.16, 10.85], [-15.97, -2.33, 14.13], [-17.9, 3.47, 15.9], [-17.94, -1.16, 17.77], [-9.98, 1.15, 7.32], [-11.98, -0.02, 9.09], [-11.98, 2.3, 10.85], [-9.96, 1.13, 14.03], [-11.98, 0.0, 15.76], [-11.99, 2.23, 17.68], [-11.97, 4.6, 7.32], [-13.97, 3.44, 9.09], [-13.97, -1.16, 10.85], [-12.0, 4.55, 14.07], [-13.95, 3.35, 15.85], [-13.92, -1.2, 17.53], [-5.99, 1.15, 7.32], [-7.99, -0.02, 9.09], [-7.99, 2.3, 10.85], [-5.92, 1.14, 14.06], [-7.93, -0.05, 15.76], [-7.95, 2.25, 17.51], [-7.98, 4.6, 7.32], [-9.98, 3.44, 9.09], [-9.98, -1.16, 10.85], [-8.03, 4.56, 14.04], [-10.04, 3.38, 15.83], [-9.98, -1.14, 17.5], [-2.0, 1.15, 7.32], [-4.0, -0.02, 9.09], [-4.0, 2.3, 10.85], [-1.98, 1.21, 14.16], [-3.99, -0.05, 15.87], [-4.03, 2.33, 17.52], [-3.99, 4.6, 7.32], [-6.0, 3.44, 9.09], [-5.99, 5.75, 10.85], [-3.9, 4.6, 14.11], [-6.0, 3.49, 15.76], [-6.0, 5.73, 17.66], [-19.95, -2.31, 7.32], [-0.01, 6.89, 9.09], [-0.01, 2.3, 10.85], [-19.91, -2.32, 14.13], [-0.0, 0.06, 15.88], [-21.88, -1.14, 17.77], [-0.01, 4.6, 7.32], [-2.01, 3.44, 9.09], [-2.01, 5.75, 10.85], [-21.9, 1.18, 14.15], [-1.89, 3.52, 15.94], [-1.96, 5.85, 17.72], [-3.33, -0.27, 33.0], [-1.32, 5.98, 31.89], [-2.59, 1.68, 31.89], [-4.7, 2.53, 31.19], [-1.95, 0.38, 30.13], [-2.63, 5.21, 29.28], [-4.02, 1.15, 29.27], [-6.07, 1.89, 28.35], [-3.33, -0.27, 27.49], [-1.27, 5.88, 26.56], [-2.64, 1.78, 26.56], [-4.7, 2.54, 25.62], [-1.95, 0.37, 24.76], [-2.64, 5.25, 23.84], [-4.0, 1.1, 23.84], [-6.07, 1.88, 22.99], [-3.33, -0.29, 21.93], [-1.24, 5.79, 21.14], [-2.7, 1.85, 21.28], [-4.7, 2.52, 20.21], [-6.07, 5.34, 33.0], [-4.06, 4.68, 31.89], [-5.34, 0.38, 31.89], [-7.44, 1.24, 31.19], [-4.7, 5.99, 30.13], [-5.37, 3.92, 29.28], [-6.77, -0.14, 29.27], [-8.81, 0.59, 28.35], [-6.07, 5.34, 27.49], [-4.01, 4.59, 26.56], [-5.38, 0.49, 26.56], [-7.44, 1.24, 25.62], [-4.69, 5.99, 24.77], [-5.4, 3.96, 23.85], [-6.74, -0.18, 23.85], [-8.81, 0.59, 23.0], [-6.07, 5.34, 21.95], [-3.98, 4.48, 21.27], [-5.45, 0.57, 21.23], [-7.45, 1.26, 20.23], [-8.81, 4.05, 33.0], [-6.8, 3.39, 31.89], [-8.08, -0.91, 31.89], [-10.18, -0.06, 31.19], [-7.44, 4.69, 30.13], [-8.12, 2.62, 29.28], [-9.51, -1.44, 29.27], [-11.55, -0.7, 28.35], [-8.81, 4.05, 27.49], [-6.75, 3.29, 26.56], [-8.13, -0.81, 26.56], [-10.18, -0.05, 25.62], [-7.44, 4.7, 24.77], [-8.14, 2.67, 23.85], [-9.49, -1.48, 23.84], [-11.56, -0.69, 22.98], [-8.81, 4.05, 21.94], [-6.7, 3.2, 21.26], [-8.16, -0.71, 21.25], [-10.16, -0.06, 20.22], [-11.55, 2.75, 33.0], [-9.54, 2.09, 31.89], [-10.82, 4.7, 31.89], [-12.93, -1.35, 31.19], [-10.18, 3.4, 30.13], [-10.86, 1.33, 29.28], [-12.25, 4.18, 29.27], [-14.3, -2.0, 28.35], [-11.55, 2.75, 27.49], [-9.5, 2.0, 26.56], [-10.87, 4.8, 26.56], [-12.92, -1.35, 25.62], [-10.18, 3.4, 24.77], [-10.88, 1.37, 23.85], [-12.22, 4.14, 23.85], [-14.29, -2.0, 23.01], [-11.55, 2.75, 21.95], [-9.46, 1.9, 21.26], [-10.91, 4.89, 21.25], [-12.92, -1.35, 20.2], [-14.3, 1.46, 33.0], [-12.29, 0.8, 31.89], [-13.56, 3.41, 31.89], [-15.67, 4.26, 31.19], [-12.92, 2.1, 30.13], [-13.6, 0.03, 29.28], [-14.99, 2.88, 29.27], [-17.04, 3.62, 28.35], [-14.3, 1.46, 27.49], [-12.24, 0.7, 26.56], [-13.61, 3.51, 26.56], [-15.67, 4.26, 25.62], [-12.93, 2.11, 24.77], [-13.62, 0.08, 23.84], [-14.98, 2.84, 23.83], [-17.04, 3.62, 22.91], [-14.29, 1.47, 21.92], [-12.18, 0.62, 21.2], [-13.64, 3.61, 21.25], [-15.61, 4.3, 20.18], [-17.04, 0.16, 33.0], [-15.03, -0.5, 31.89], [-16.31, 2.11, 31.89], [-18.41, 2.97, 31.19], [-15.66, 0.81, 30.13], [-16.34, -1.26, 29.28], [-17.73, 1.59, 29.27], [-19.78, 2.32, 28.35], [-17.04, 0.16, 27.49], [-14.98, -0.59, 26.56], [-16.35, 2.21, 26.56], [-18.41, 2.97, 25.62], [-15.67, 0.81, 24.76], [-16.37, -1.23, 23.83], [-17.7, 1.55, 23.83], [-19.78, 2.32, 23.02], [-17.03, 0.17, 21.92], [-14.93, -0.67, 21.27], [-16.39, 2.3, 21.14], [-18.47, 2.94, 20.19], [-19.78, -1.13, 33.0], [-17.77, -1.79, 31.89], [-19.05, 0.82, 31.89], [-21.15, 1.67, 31.19], [-18.41, -0.49, 30.13], [-19.08, -2.56, 29.28], [-20.48, 0.29, 29.27], [-0.58, 4.48, 28.35], [-19.78, -1.13, 27.49], [-17.72, -1.89, 26.56], [-19.09, 0.92, 26.56], [-21.15, 1.67, 25.62], [-18.41, -0.48, 24.76], [-19.09, -2.51, 23.83], [-20.46, 0.24, 23.83], [-0.58, 4.47, 22.91], [-19.78, -1.14, 21.91], [-17.67, -1.97, 21.12], [-19.13, 1.0, 21.29], [-21.11, 1.69, 20.19], [-0.59, 1.02, 33.0], [-20.51, -3.09, 31.89], [-21.79, -0.48, 31.89], [-1.96, 3.83, 31.19], [-21.15, -1.78, 30.13], [-21.83, 3.05, 29.28], [-1.28, 2.45, 29.27], [-3.33, 3.18, 28.35], [-0.59, 1.03, 27.49], [-20.46, -3.18, 26.56], [-21.84, -0.38, 26.56], [-1.96, 3.83, 25.62], [-21.15, -1.79, 24.76], [-21.85, 3.08, 23.83], [-1.25, 2.41, 23.83], [-3.33, 3.18, 23.02], [-0.59, 1.01, 21.92], [-20.43, 3.63, 21.29], [-21.89, -0.31, 21.12], [-2.02, 3.79, 20.22]], "relaxed_positions_A": [[-17.95, 1.15, 7.32], [-19.96, -0.02, 9.09], [-19.95, 2.3, 10.85], [-17.95, 1.14, 14.02], [-19.92, -0.02, 15.8], [-19.94, 2.3, 17.49], [-13.97, 1.15, 7.32], [-15.97, -0.02, 9.09], [-15.97, 2.3, 10.85], [-14.0, 1.12, 13.99], [-15.99, -0.03, 15.78], [-15.97, 2.26, 17.58], [-15.96, -2.31, 7.32], [-17.96, 3.44, 9.09], [-17.96, -1.16, 10.85], [-15.96, -2.33, 14.02], [-17.92, 3.45, 15.79], [-17.94, -1.17, 17.63], [-9.98, 1.15, 7.32], [-11.98, -0.02, 9.09], [-11.98, 2.3, 10.85], [-9.98, 1.14, 13.99], [-11.99, -0.02, 15.73], [-12.0, 2.25, 17.59], [-11.97, 4.6, 7.32], [-13.97, 3.44, 9.09], [-13.97, -1.16, 10.85], [-11.99, 4.56, 14.0], [-13.97, 3.39, 15.77], [-13.96, -1.2, 17.48], [-5.99, 1.15, 7.32], [-7.99, -0.02, 9.09], [-7.99, 2.3, 10.85], [-5.97, 1.14, 14.01], [-7.98, -0.03, 15.75], [-7.99, 2.27, 17.49], [-7.98, 4.6, 7.32], [-9.98, 3.44, 9.09], [-9.98, -1.16, 10.85], [-8.01, 4.58, 14.0], [-10.03, 3.4, 15.77], [-10.0, -1.16, 17.48], [-2.0, 1.15, 7.32], [-4.0, -0.02, 9.09], [-4.0, 2.3, 10.85], [-1.99, 1.2, 14.06], [-4.0, -0.02, 15.79], [-4.01, 2.31, 17.49], [-3.99, 4.6, 7.32], [-6.0, 3.44, 9.09], [-5.99, 5.75, 10.85], [-3.95, 4.61, 14.04], [-6.01, 3.46, 15.74], [-5.99, 5.74, 17.57], [-19.95, -2.31, 7.32], [-0.01, 6.89, 9.09], [-0.01, 2.3, 10.85], [-19.92, -2.3, 14.02], [0.01, 0.05, 15.78], [-21.89, -1.14, 17.64], [-0.01, 4.6, 7.32], [-2.01, 3.44, 9.09], [-2.01, 5.75, 10.85], [-21.92, 1.17, 14.05], [-1.94, 3.5, 15.84], [-1.96, 5.84, 17.6], [-3.33, -0.27, 33.07], [-1.32, 5.98, 31.97], [-2.6, 1.68, 31.96], [-4.7, 2.53, 31.26], [-1.96, 0.37, 30.21], [-2.63, 5.21, 29.35], [-4.03, 1.15, 29.35], [-6.07, 1.89, 28.42], [-3.33, -0.27, 27.57], [-1.27, 5.88, 26.64], [-2.64, 1.78, 26.64], [-4.7, 2.53, 25.7], [-1.95, 0.37, 24.83], [-2.65, 5.24, 23.9], [-4.01, 1.11, 23.91], [-6.07, 1.88, 23.02], [-3.34, -0.29, 22.03], [-1.26, 5.8, 21.21], [-2.69, 1.82, 21.3], [-4.71, 2.53, 20.26], [-6.07, 5.34, 33.07], [-4.06, 4.68, 31.97], [-5.34, 0.38, 31.96], [-7.44, 1.24, 31.26], [-4.7, 5.99, 30.21], [-5.38, 3.91, 29.35], [-6.77, -0.14, 29.35], [-8.81, 0.59, 28.42], [-6.07, 5.34, 27.57], [-4.01, 4.58, 26.64], [-5.39, 0.48, 26.64], [-7.44, 1.24, 25.7], [-4.7, 5.98, 24.84], [-5.4, 3.95, 23.91], [-6.75, -0.18, 23.91], [-8.81, 0.59, 23.02], [-6.07, 5.34, 22.04], [-4.01, 4.5, 21.28], [-5.43, 0.53, 21.26], [-7.44, 1.23, 20.28], [-8.81, 4.04, 33.07], [-6.8, 3.38, 31.97], [-8.08, -0.91, 31.96], [-10.19, -0.06, 31.26], [-7.44, 4.69, 30.21], [-8.12, 2.62, 29.35], [-9.51, -1.44, 29.35], [-11.56, -0.71, 28.42], [-8.81, 4.05, 27.57], [-6.76, 3.29, 26.64], [-8.13, -0.81, 26.64], [-10.18, -0.06, 25.7], [-7.44, 4.69, 24.84], [-8.13, 2.66, 23.91], [-9.49, -1.47, 23.91], [-11.55, -0.7, 23.0], [-8.81, 4.05, 22.04], [-6.72, 3.23, 21.29], [-8.14, -0.74, 21.29], [-10.16, -0.03, 20.26], [-11.56, 2.75, 33.07], [-9.55, 2.09, 31.97], [-10.82, 4.7, 31.96], [-12.93, -1.35, 31.26], [-10.18, 3.4, 30.21], [-10.86, 1.32, 29.35], [-12.25, 4.17, 29.35], [-14.3, -2.0, 28.42], [-11.56, 2.75, 27.57], [-9.5, 1.99, 26.64], [-10.87, 4.8, 26.64], [-12.93, -1.35, 25.7], [-10.18, 3.4, 24.84], [-10.88, 1.37, 23.9], [-12.23, 4.15, 23.9], [-14.29, -1.99, 23.01], [-11.54, 2.76, 22.02], [-9.47, 1.94, 21.28], [-10.9, 4.87, 21.27], [-12.9, -1.34, 20.24], [-14.3, 1.45, 33.07], [-12.29, 0.79, 31.97], [-13.57, 3.4, 31.96], [-15.67, 4.26, 31.26], [-12.92, 2.1, 30.21], [-13.6, 0.03, 29.35], [-14.99, 2.88, 29.35], [-17.04, 3.61, 28.42], [-14.3, 1.45, 27.57], [-12.24, 0.7, 26.64], [-13.61, 3.51, 26.64], [-15.67, 4.26, 25.7], [-12.93, 2.11, 24.83], [-13.62, 0.08, 23.9], [-14.98, 2.85, 23.89], [-17.04, 3.62, 22.96], [-14.29, 1.47, 22.01], [-12.19, 0.65, 21.24], [-13.62, 3.59, 21.27], [-15.62, 4.3, 20.24], [-17.04, 0.16, 33.07], [-15.03, -0.5, 31.97], [-16.31, 2.11, 31.96], [-18.41, 2.96, 31.26], [-15.67, 0.81, 30.21], [-16.34, -1.27, 29.35], [-17.74, 1.58, 29.35], [-19.78, 2.32, 28.42], [-17.04, 0.16, 27.57], [-14.98, -0.6, 26.64], [-16.35, 2.21, 26.64], [-18.41, 2.96, 25.7], [-15.67, 0.81, 24.83], [-16.36, -1.23, 23.88], [-17.71, 1.55, 23.89], [-19.78, 2.31, 23.01], [-17.03, 0.17, 22.0], [-14.94, -0.64, 21.29], [-16.38, 2.28, 21.2], [-18.44, 2.95, 20.24], [-19.78, -1.14, 33.07], [-17.77, -1.8, 31.97], [-19.05, 0.81, 31.96], [-21.15, 1.67, 31.26], [-18.41, -0.49, 30.21], [-19.09, -2.56, 29.35], [-20.48, 0.29, 29.35], [-0.59, 4.48, 28.42], [-19.78, -1.14, 27.57], [-17.72, -1.89, 26.64], [-19.1, 0.91, 26.64], [-21.15, 1.67, 25.7], [-18.41, -0.49, 24.83], [-19.1, -2.52, 23.89], [-20.46, 0.25, 23.89], [-0.59, 4.47, 22.96], [-19.79, -1.14, 22.0], [-17.69, -1.95, 21.17], [-19.13, 0.97, 21.28], [-21.15, 1.67, 20.24], [-0.59, 1.02, 33.07], [-20.51, -3.09, 31.97], [-21.79, -0.48, 31.96], [-1.96, 3.83, 31.26], [-21.15, -1.79, 30.21], [-21.83, 3.05, 29.35], [-1.28, 2.45, 29.35], [-3.33, 3.18, 28.42], [-0.59, 1.02, 27.57], [-20.47, -3.19, 26.64], [-21.84, -0.38, 26.64], [-1.96, 3.83, 25.7], [-21.15, -1.79, 24.83], [-21.85, 3.08, 23.89], [-1.27, 2.4, 23.89], [-3.33, 3.17, 23.03], [-0.6, 1.0, 22.01], [-20.44, 3.65, 21.28], [-21.89, -0.34, 21.18], [-2.03, 3.78, 20.27]], "largest_force_eV_per_A": 0.037}, "notes_on_the_results": {"warnings": ["ZrTe₂ has few states at its Fermi level, which its faces, strain or doping can therefore move, and it's calculated without spin–orbit coupling."]}, "run_times": ["structure search with the learned potential PET-MAD and D3 (226 atoms): 173 s on 16 vCPUs (Intel Xeon).", "r²SCAN+rVV10 relaxation of a slab in our DFT code (226 atoms): 573 s on 60 vCPUs (Intel Xeon).", "r²SCAN+rVV10 single point of a slab in our DFT code, 2 runs (160 to 226 atoms): 285 to 441 s each on 60 vCPUs (Intel Xeon).", "r²SCAN+rVV10 relaxation of a slab in our DFT code, 2 runs (66 to 160 atoms): 43 to 410 s each on 16 vCPUs (AMD EPYC).", "r²SCAN+rVV10 single point of a slab in our DFT code (66 atoms): 40 s on 16 vCPUs (AMD EPYC)."]}